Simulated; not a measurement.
{"formula": "RbNi(SO3)2", "space_group": "R-3", "property": "relaxed structure and formation energy", "method": {"name": "r²SCAN+U (U = 2.4 eV on Ni)", "program": "dft", "known_error": "On oxides and halides with a U in our tests, it missed measured formation enthalpies by 0.03 eV per atom and volumes by 1% on average. Its competing phases and elements may have used any of our builds. Put on one zero, their energies agreed within 0.13 meV per atom in nine of ten, but about one magnetic run in fifty ended in another state."}, "notes": ["A learned potential took the relaxation's first steps, and DFT finished it. No distortion of lower symmetry was looked for, except any that an order of spins or orbitals brings, so the crystal may be unstable against one.", "The hull is built from a list of measured and predicted phases of these elements, in the same method. Most of those were relaxed by a learned potential and then loosely by DFT, which in a few left the potential's cell as it was.", "The energies of the metals with a U, and of O₂, F₂ and Cl₂, each have a shift that is fitted to measured formation enthalpies.", "The formation energy is relative to bcc Rb, Ni's fitted energy, orthorhombic S₈ and O₂'s fitted energy.", "Our list of phases has no other structure of this formula, so none was compared.", "r²SCAN+U can choose the wrong magnetic order, or give one to a crystal that really has none."], "caution": "Some of these results are doubtful; see the notes after them.", "structure": {"cell": {"a": 5.017, "c": 20.614}, "sites": [["Rb", "3a", 0, 0, 0], ["Ni", "3b", 0, 0, 0.5], ["S", "6c", 0, 0, 0.2472], ["O", "18f", 0.0277, 0.4076, 0.8914]], "relaxed_in": "r²SCAN+U (U = 2.4 eV on Ni)", "before_relaxation": {"source": "a calculated one from the Alexandria database", "space_group": "R-3", "cell": {"a": 5.138, "c": 20.575}, "sites": [["Rb", "3a", 0, 0, 0], ["Ni", "3b", 0, 0, 0.5], ["S", "6c", 0, 0, 0.2482], ["O", "18f", 0.0286, 0.4181, 0.8924]]}}, "values": {"formation_energy_eV_per_atom": -1.429, "energy_above_hull_meV_per_atom": 236, "band_gap_eV": 0.0, "states_at_fermi_level_per_eV_per_atom": 0.03, "unenhanced_sommerfeld_coefficient_mJ_per_K2_per_mol_of_atoms": 0.06, "density_g_per_cm3": 3.37, "volume_Å3_per_atom": 14.98, "magnetic_order": "ferromagnetic", "kind_of_order_is_decided_in_this_method": false, "net_moment_μB_per_formula_unit": 1.0, "dimensions_of_bonding": 3, "is_polar": false, "nearest_neighbours_Å": {"S–O": 1.5, "Ni–O": 2.04, "Rb–O": 2.99}, "neighbours": {"Rb": "6 O at 2.99 Å and 6 S at 3.40 Å", "Ni": "6 O at 2.04 Å [NiO₆ octahedron]", "S": "3 O at 1.50 Å and 3 Rb at 3.40 Å", "O": "1 S at 1.50 Å, 1 Ni at 2.04 Å (S–O–Ni 140°) and 1 Rb at 2.99 Å"}, "lowest_mixture_of_other_formulas": [{"formula": "Rb2Ni2(SO4)3", "space_group": "P2_13", "share_of_atoms": 0.95, "formation_energy_eV_per_atom": -1.752, "structure_is_from": "the Materials Project"}, {"formula": "S", "share_of_atoms": 0.05}], "energy_above_that_mixture_meV_per_atom": 236}, "notes_on_the_results": {"notes": ["The states at the Fermi level are averaged over about 0.1 eV. Its bands overlap so little that this average may be what gives it most of them, so they and the Sommerfeld coefficient are only rough.", "Through its 6 O, Ni shares corners with 6 S. Through its 3 O, S shares corners with 3 Ni. That count leaves out Rb.", "The magnetic order is undecided, since the lowest states are too close to rank with confidence.", "Occupations of the d shells' natural orbitals, out of 1 for each spin, with U = 2.4 eV on Ni: Ni, majority 1.00 × 3, 0.97 × 2 and minority 1.00 × 3, 0.13 × 2.", "The electrons with a U may settle in several states, and this is the lowest that a search found in this cell.", "Any gap is under 0.05 eV, as the valence and conduction bands touch or nearly do. They are at most 0.01 eV apart.", "The crystal comes out as a metal with its U, which suits insulators: a U favours moments, and an order of charges or orbitals that would open a gap can be missed."]}, "run_times": {"relaxation_and_ground_state": ["The learned potential PET-OMat, first guess at the structure, which DFT may not use (10 atoms): 11 s on 4 vCPUs (AMD EPYC).", "r²SCAN+U single point, 11 runs: from 6 s (10 atoms, 81 k-points, spin-polarised) to 16 s (20 atoms, 49 k-points, spin-polarised, light settings) on 4 vCPUs (Intel Xeon), summing to 1.9 min.", "r²SCAN+U single point, 8 runs (spin-polarised): from 5 s (20 atoms, 54 k-points, light settings) to 45 s (40 atoms, 100 k-points) on 16 vCPUs, summing to 2.2 min.", "r²SCAN+U search for the lowest filling of the orbitals, 2 runs (10 atoms, 25 k-points, spin-polarised, light settings): 7 to 8 s each on 4 vCPUs (Intel Xeon).", "r²SCAN+U relaxation (10 atoms, 256 k-points, spin-polarised, 7 steps): 20 s on 16 vCPUs (Intel Xeon).", "r²SCAN+U single point, 2 runs (spin-polarised): 2.5 min (20 atoms, 169 k-points) and 3.7 min (40 atoms, 100 k-points) on 16 vCPUs (Intel Xeon).", "r²SCAN+U single point with band energies, 4 runs (10 atoms, 400 k-points, spin-polarised): from 5 s (bands at 16 k-points) to 1.7 min (bands at 905 k-points) on 16 vCPUs, summing to 2.2 min.", "Together these used 3.1 vCPU-hours."]}}